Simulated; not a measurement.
{"formula": "Sc5Si2Sb", "space_group": "I4/mcm", "property": "plasma frequency and Fermi velocity", "method": {"name": "r²SCAN", "program": "The DFT code and BoltzTraP2 26.3.1", "known_error": "In our tests on 28 metals, its plasma frequencies missed the measured ones by 13% in the median and were mostly too high, most of all in the magnets Fe and FeSn, at 1.7 and 2.6 times the measured."}, "notes": ["BoltzTraP2 interpolated the bands from 180 irreducible k-points. The sums over the Fermi surface are at 300 K, without spin–orbit coupling. The plasma frequency is Drude's, unscreened. All electrons are taken to have one mean free path λ, which isn't calculated. Correlations that make electrons heavier are left out.", "These are the figures of the magnetic order that is given, and can change much with that order.", "The remaining notes are on the crystal's structure and ground state.", "r²SCAN can give a metal moments that are too large, or that the real one lacks, and can choose the wrong order."], "structure": {"cell": {"a": 7.158, "c": 12.962}, "sites": [["Sc", "4c", 0, 0, 0], ["Sc", "16l", 0.1647, 0.6647, 0.1408], ["Si", "8h", 0.3685, 0.8685, 0], ["Sb", "4a", 0, 0, 0.25]], "relaxed_in": "r²SCAN", "starting_structure": "a calculated one from the Alexandria database"}, "values": {"plasma_frequency_eV": 1.97, "rms_fermi_velocity_1e5_m_per_s": 2.1, "resistivity_times_mean_free_path_1e-16_ohm_m2": 29.4, "lowest_plasma_frequency_eV": 1.71, "highest_plasma_frequency_eV": 2.09, "resistivity_times_mean_free_path_along_best_axis_1e-16_ohm_m2": 26.9, "resistivity_times_mean_free_path_along_worst_axis_1e-16_ohm_m2": 36.0, "spin_polarisation_of_current_percent": 2}, "ground_state": {"method": "r²SCAN", "program": "dft", "energy_above_hull_meV_per_atom": 23, "magnetic_order": "ferromagnetic"}, "notes_on_the_results": {"notes": ["The plasma frequency is 2.09 eV in the ab plane and 1.71 along c, with a root mean square of 1.97.", "The resistivity times λ is 26.9 × 10⁻¹⁶ Ω m² in the ab plane and 36.0 along c, with a harmonic mean of 29.4.", "The mean plasma frequency is 1.41 eV for the majority spin and 1.38 eV for the minority spin, which add in squares. In these sums the two spins have 0.50 and 0.19 states per eV and atom, with root-mean-square velocities of 1.77 and 2.80 × 10⁵ m/s. With one relaxation time, the current's spin polarisation is 2%, in favour of the majority spin."]}, "run_times": {"this_property": ["r²SCAN single point with band energies, 5 runs (16 atoms, 256 k-points, spin-polarised): from 26 s (bands at 30 k-points) to 95 s (bands at 320 k-points) on 16 vCPUs (AMD EPYC), summing to 4.8 min.", "BoltzTraP2, band interpolation and Boltzmann transport, 3 runs (16 atoms): from 6 s (18 bands, 30 irreducible k-points) to 6 s (19 bands, 180 irreducible k-points) on 4 vCPUs (AMD EPYC), summing to 18 s.", "Together these used 77 vCPU-minutes."]}}